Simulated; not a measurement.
{"formula": "Ba2LaCu2TaO8", "space_group": "P4/mmm", "property": "phonon spectrum", "method": {"name": "harmonic phonons by finite displacements in r²SCAN", "program": "Our DFT code for the forces and phonopy 4.13 for the interpolation, with our own scripts for the force constants and sums", "known_error": "In our tests of r²SCAN, 11 of 136 crystals with a measured structure had an imaginary mode, and in 7 crystals whose lowest mode was at 20i to 73i cm⁻¹, VASP's lay within 9 cm⁻¹ of it."}, "notes": ["The force constants are from frozen waves at 8 distinct wavevectors, on a superlattice that is at least 11 Å across.", "The LO–TO splitting is from Born charges and ε∞ found by perturbation theory in our DFT code with PBEsol+U, on the crystal as relaxed in PBEsol+U, with a U of 7 eV on Cu, so the longitudinal modes and the highest frequency are less sure than the rest.", "The zone's boundary is listed only where a wave doubles the cell.", "The dispersion's lines are in the reciprocal axes of the conventional cell, and run from Γ up to the wave that doubles the primitive cell. A point with * is interpolated, which is least sure for the lowest branches, and can make a real mode imaginary. At ζ = 0 the longitudinal modes have their shift for that direction.", "A negative frequency is an imaginary one.", "The values leave out spin–orbit coupling.", "The remaining notes are on the crystal's structure and ground state.", "r²SCAN can choose the wrong magnetic order, or give one to a crystal that really has none."], "caution": "Some of these results are doubtful; see the notes after them.", "structure": {"cell": {"a": 3.971, "c": 12.07}, "sites": [["Ba", "2g", 0, 0, 0.3055], ["La", "1a", 0, 0, 0], ["Cu", "2h", 0.5, 0.5, 0.1447], ["Ta", "1d", 0.5, 0.5, 0.5], ["O", "2e", 0, 0.5, 0.5], ["O", "2h", 0.5, 0.5, 0.3373], ["O", "4i", 0, 0.5, 0.1303]], "relaxed_in": "r²SCAN", "starting_structure": "a calculated one from the Materials Project"}, "values": {"has_imaginary_modes": true, "most_imaginary_frequency_cm-1": -95, "most_imaginary_at": "A", "highest_frequency_cm-1": 928, "optical_frequencies_at_gamma_cm-1": [63, 63, 76, 76, 97, 98, 98, 123, 132, 138, 138, 138, 138, 139, 161, 161, 192, 215, 216, 216, 274, 277, 294, 298, 298, 319, 319, 341, 341, 418, 421, 475, 475, 476, 476, 576, 595, 595, 689], "frequencies_at_zone_boundary_cm-1": {"A": [-95, 86, 94, 94, 98, 109, 109, 129, 129, 138, 142, 142, 149, 161, 177, 179, 212, 212, 226, 250, 250, 259, 259, 269, 269, 277, 277, 319, 319, 319, 320, 390, 408, 408, 424, 462, 485, 492, 542, 583, 651, 928], "M": [-95, 85, 91, 91, 99, 109, 109, 129, 129, 138, 142, 142, 152, 157, 177, 179, 217, 217, 226, 248, 248, 260, 260, 269, 269, 273, 273, 319, 320, 321, 321, 393, 408, 408, 421, 459, 486, 500, 536, 585, 651, 928], "Z": [34, 34, 43, 43, 63, 65, 88, 88, 93, 93, 129, 129, 137, 138, 148, 148, 150, 159, 159, 196, 216, 216, 216, 271, 295, 298, 298, 319, 319, 341, 341, 412, 417, 423, 474, 474, 476, 476, 595, 595, 666, 689], "R": [78, 79, 81, 82, 86, 98, 103, 118, 118, 122, 142, 154, 157, 176, 181, 181, 205, 211, 222, 236, 237, 275, 280, 284, 298, 306, 313, 321, 330, 337, 338, 416, 426, 428, 433, 449, 451, 459, 520, 578, 590, 875], "X": [79, 80, 81, 82, 92, 94, 101, 103, 121, 129, 146, 147, 154, 178, 179, 181, 206, 222, 227, 233, 252, 257, 263, 294, 297, 307, 313, 321, 330, 337, 342, 408, 423, 439, 441, 444, 452, 458, 515, 578, 592, 875]}, "dispersion_cm-1": {"(ζ, 0, 0)": {"ζ = 0": [0, 0, 0, 63, 65, 76, 76, 97, 98, 98, 123, 132, 138, 138, 138, 139, 161, 161, 192, 206, 215, 216, 250, 274, 277, 294, 298, 298, 319, 341, 341, 384, 418, 421, 475, 475, 476, 508, 576, 595, 658, 689], "ζ = 1/4*": [58, 67, 69, 80, 87, 87, 96, 105, 116, 120, 125, 156, 156, 161, 162, 163, 190, 198, 199, 203, 233, 237, 251, 266, 290, 300, 304, 313, 325, 337, 347, 401, 418, 433, 449, 462, 465, 482, 542, 598, 603, 815], "ζ = 1/2": [79, 80, 81, 82, 92, 94, 101, 103, 121, 129, 146, 147, 154, 178, 179, 181, 206, 222, 227, 233, 252, 257, 263, 294, 297, 307, 313, 321, 330, 337, 342, 408, 423, 439, 441, 444, 452, 458, 515, 578, 592, 875]}, "(ζ, ζ, 0)": {"ζ = 0": [0, 0, 0, 63, 65, 76, 76, 97, 98, 98, 123, 132, 138, 138, 138, 139, 161, 161, 192, 206, 215, 216, 250, 274, 277, 294, 298, 298, 319, 341, 341, 384, 418, 421, 475, 475, 476, 508, 576, 595, 658, 689], "ζ = 1/4": [74, 82, 85, 91, 93, 97, 107, 113, 125, 130, 131, 153, 160, 173, 175, 186, 191, 202, 212, 215, 236, 248, 252, 265, 276, 279, 294, 301, 331, 368, 372, 379, 380, 401, 429, 451, 479, 508, 541, 595, 633, 867], "ζ = 1/2": [-95, 85, 91, 91, 99, 109, 109, 129, 129, 138, 142, 142, 152, 157, 177, 179, 217, 217, 226, 248, 248, 260, 260, 269, 269, 273, 273, 319, 320, 321, 321, 393, 408, 408, 421, 459, 486, 500, 536, 585, 651, 928]}, "(0, 0, ζ)": {"ζ = 0": [0, 0, 0, 63, 63, 76, 76, 98, 98, 105, 132, 138, 138, 138, 138, 139, 142, 161, 161, 196, 215, 216, 216, 274, 294, 298, 298, 319, 319, 341, 341, 411, 421, 426, 475, 475, 476, 476, 595, 595, 654, 689], "ζ = 1/4*": [20, 20, 33, 55, 55, 82, 82, 91, 96, 96, 131, 131, 136, 138, 145, 145, 146, 160, 160, 196, 215, 216, 216, 272, 294, 298, 298, 319, 319, 341, 341, 412, 419, 424, 475, 475, 476, 476, 595, 595, 660, 689], "ζ = 1/2": [34, 34, 43, 43, 63, 65, 88, 88, 93, 93, 129, 129, 137, 138, 148, 148, 150, 159, 159, 196, 216, 216, 216, 271, 295, 298, 298, 319, 319, 341, 341, 412, 417, 423, 474, 474, 476, 476, 595, 595, 666, 689]}}, "density_of_states": {"bin_width_cm-1": 50, "percent_of_modes": [1, 13, 15, 12, 12, 11, 9, 4, 8, 6, 2, 3, 2, 0, 0, 0, 0, 1, 1], "percent_imaginary": 0.2}, "mean_frequency_cm-1": null, "zero_point_energy_meV_per_atom": null, "vibrational_entropy_J_per_K_mol_atoms": null, "isochoric_heat_capacity_J_per_K_mol_atoms": null}, "ground_state": {"method": "r²SCAN", "program": "our DFT code", "energy_above_hull_meV_per_atom": 0, "magnetic_order": "antiferromagnetic"}, "notes_on_the_results": {"notes": ["There are imaginary modes at 2 of the 8 wavevectors that were calculated. The lowest calculated mode is 95i cm⁻¹ at A. It has 100% of its kinetic energy on O, and moves the atoms mostly perpendicular to c. O moves furthest. So the crystal would distort at 0 K, unless zero-point motion prevents it. Heat can make such a structure stable, which harmonic phonons can't show.", "The optical frequencies at Γ are without the shift of the longitudinal modes, which takes none above the highest.", "The sums over the modes don't count as values, since they need every mode to be real. With every imaginary mode, which is 0.2% of all, taken as a real one of the same size, the sums over the zone give a mean frequency of 277 cm⁻¹, a zero-point energy of 51.5 meV per atom, and at 298 K an entropy of 24.9 and a heat capacity of 21.0 J/(K·mol of atoms). The lowest gap in the spectrum runs from 666 to 689 cm⁻¹.", "The forces are those of its calculated antiferromagnetic order at 0 K.", "The remaining notes are on the crystal's structure and ground state.", "Without a U, the gap in r²SCAN of a compound with moments on an open d shell can be several times too narrow."]}, "run_times": {"this_property": ["Our DFT code, r²SCAN single point, 29 runs (spin-polarised): from 39 s (28 atoms, 144 k-points) to 4.8 min (56 atoms, 72 k-points) on 16 vCPUs (AMD EPYC), summing to 69 min.", "Our DFT code, r²SCAN single point, 29 runs (56 atoms, 72 k-points, spin-polarised): 1.8 to 8.2 min each on 16 vCPUs, summing to 2.4 h.", "Our DFT code, PBEsol+U single point, 3 runs (28 atoms, spin-polarised): from 19 s (32 k-points) to 40 s (100 k-points) on 4 vCPUs (AMD EPYC), summing to 94 s.", "Our DFT code, PBEsol+U single point (28 atoms, 128 k-points, spin-polarised): 17 s on 16 vCPUs (AMD EPYC).", "Our DFT code, PBEsol+U search for the lowest filling of the orbitals (28 atoms, 8 k-points, spin-polarised, light settings): 16 s on 4 vCPUs (AMD EPYC).", "Our DFT code, PBEsol+U relaxation (28 atoms, 75 k-points, spin-polarised, 6 steps): 19 s on 16 vCPUs (AMD EPYC).", "Our DFT code, PBEsol+U single point with band energies, 3 runs (28 atoms, 100 k-points, spin-polarised): from 10 s (bands at 10 k-points) to 29 s (bands at 60 k-points) on 16 vCPUs (AMD EPYC), summing to 59 s.", "Our DFT code, PBEsol+U DFPT permittivity and Born charges with their ground state (28 atoms, 64 k-points, 240-point k-mesh for the field's response in a reduced basis, spin-polarised): 11 min on 32 vCPUs (AMD EPYC).", "phonopy, phonon spectrum and thermal properties from given force constants (14 atoms): 2 s on 4 vCPUs (AMD EPYC).", "phonopy, phonon density of states from given force constants (14 atoms): 1 s on 4 vCPUs (AMD EPYC).", "phonopy, phonon dispersion from given force constants (14 atoms): 1 s on 4 vCPUs (AMD EPYC).", "Together these used 62 vCPU-hours."]}}